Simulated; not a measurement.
{"formula": "FeCoSb4", "space_group": "P2/m", "property": "magnetocrystalline anisotropy and orbital moments", "method": {"name": "r²SCAN with spin–orbit coupling, in the projected form, by second variation, summed by tetrahedra, without the spins' canting", "program": "dft", "known_error": "On 20 ferromagnetic metals in our tests, given their measured structures and orders, it had the measured easy direction for 16 and the anisotropy constant within a factor of two for 10, but another order can reverse its sign. r²SCAN has no unique form for spins that can tilt. On 60 random magnets with small cells, in the DFT code but with smearing, older PAW data and coarser k-meshes, the spin–orbit part in its multicollinear form, which we trust less, differed from the projected form's by a median of 21%, and had the other sign for 6."}, "notes": ["In the calculated order, spins are parallel out to 3.30 Å, and opposed in all of the Co–Fe pairs at 4.62 Å and in none of the Co–Co pairs at 5.69 Å. The real crystal's pattern can be another.", "The anisotropy is for 0 K, and includes the dipolar energy. We haven't tested the orbital moments against measurements.", "The remaining notes are on the crystal's structure and ground state.", "r²SCAN puts the magnetic metals Cr, Fe and Co too low in energy beside many of their compounds, so one that has been made can seem unstable, most of all where that element is among its competing phases.", "r²SCAN can give a metal moments that are too large, or that the real one lacks, and can choose the wrong order."], "structure": {"cell": {"a": 5.694, "b": 3.302, "c": 6.492, "beta": 90.18}, "sites": [["Fe", "1a", 0, 0, 0], ["Co", "1h", 0.5, 0.5, 0.5], ["Sb", "2m", 0.1925, 0, 0.3555], ["Sb", "2n", 0.3043, 0.5, 0.8588]], "relaxed_in": "r²SCAN", "starting_structure": "a calculated one from the Materials Project"}, "values": {"anisotropy_constant_MJ_per_m3": 0.15, "anisotropy_energy_meV_per_magnetic_atom": 0.057, "easy_axis": "[102]", "hard_axis": "[1 0 −0.37]", "direction_is_clear_of_the_k_point_error": true, "orbital_moments_μB": {"spins along [102]": {"Fe": 0.054, "Co": 0.063}, "spins along b": {"Fe": 0.048, "Co": 0.041}}}, "ground_state": {"method": "r²SCAN", "program": "dft", "energy_above_hull_meV_per_atom": 94, "magnetic_order": "ferrimagnetic", "kind_of_order_is_decided_in_this_method": false}, "notes_on_the_results": {"notes": ["Spin–orbit coupling is added to the collinear state by second variation. In r²SCAN the spin moments within atomic spheres are Fe 1.25, Co −0.94 μB. The magnetic atoms are taken to be those of Fe and Co.", "The easiest direction is [102]. Spins along b cost 0.057 meV per magnetic atom more, and along [1 0 −0.37], the hardest, 0.137. The barrier between the first two is K = 0.151 MJ/m³, to within about 0.051 from the k-points and how they are summed.", "In meV per magnetic atom, the energy along b less that along [102] is made of +0.064 from spin–orbit coupling in second variation with smearing, +0.000 from removing the smearing and −0.007 from the dipolar fields between the atoms (without a sample's shape). Half the change in each element's spin–orbit energy is Fe +0.030, Co −0.008, Sb +0.042. That splits what two elements cause together equally between them, and would add up to the first part if second order were exact.", "Orbital moments are means over a site's atoms, projected on orthogonalised (Löwdin) atomic orbitals, in second variation, and positive where parallel to the atom's spin.", "The dipolar part is summed over the spin density of the run without spin–orbit coupling. It leaves out each atom's field on itself, taking an atom to be all the points that lie nearest to it.", "In its projected form, r²SCAN sees the spin density only along the direction that is being tested, so a tilt of the spins away from that direction has no exchange field. Symmetry lets the spins cant when they lie along some of these directions. The projected form leaves out the energy of that canting, which can exceed the whole anisotropy, and reverse its sign.", "The finest k-mesh has 2,880 points. The directions' energies are summed on it by tetrahedra, which have no smearing but converge more slowly with the k-mesh. The density, the spin and orbital moments and the elements' shares have a Gaussian smearing of 0.1 eV. The PAW data and the cutoff, of 561 eV, are the defaults of the DFT code."]}, "run_times": {"this_property": ["r²SCAN single point (6 atoms, 360 k-points, spin-polarised): 28 s on 4 vCPUs (Intel Xeon).", "NumPy and SciPy, dipolar sum over the spin density: 2 s on 4 vCPUs (Intel Xeon).", "r²SCAN single point with force-theorem magnetic anisotropy, continued from the converged state (6 atoms, 360 k-points, 2,880-point k-mesh for the non-self-consistent bands, spin-polarised): 3.7 min on 4 vCPUs (Intel Xeon).", "Together these used 17 vCPU-minutes."]}}